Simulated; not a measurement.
{"formula": "V2RhAu", "space_group": "P4/mmm", "property": "optical response and colour of a metal", "method": {"name": "r²SCAN", "program": "dft", "known_error": "In our tests on 21 metals, its reflectance near 633 nm missed the measured one by 4 percentage points in the median, but by 19 to 28 in copper, TiN and AuAl₂, and in an earlier test by 38 in VN."}, "notes": ["The spectrum is that of independent particles, without local fields or spin–orbit coupling. The free electrons' damping isn't calculated, but taken as 0.1 eV. The transitions between bands are smeared by 0.1 eV, and their lifetimes, which would smooth peaks and dips, are left out.", "A reflectance is a flat surface's at normal incidence, and the colour is that of its mirror reflection in daylight. They and ε are means over polarisations. The film is free-standing and has that mean ε, and the sunlight is AM1.5G. The sphere is far smaller than the wavelength, and a value for a range is a mean over photon energy. The dip is the lowest clear local minimum from 390 to 750 nm, and its place is only rough.", "r²SCAN puts the filled d bands of Au too high, so any transitions from them begin too low, in a true metal by some tenths of an eV. These are the figures of the magnetic order that is given, and can change much with that order. The plasma energy and colour can be far off if the moments are false.", "The lowest plasmon is taken as the first energy at which ε₁ rises through zero with an ε₂ under 2, or under 5 if that zero is sharp. The strongest peak of energy loss can lie far higher. Over 8 eV ε₁ often grazes zero, so the plasmon can be many eV wide, and another zero could have counted. Its energy hasn't been tested against measurement.", "The remaining notes are on the crystal's structure and ground state.", "r²SCAN can give a metal moments that are too large, or that the real one lacks, and can choose the wrong order."], "structure": {"cell": {"a": 3.851, "c": 3.897}, "sites": [["V", "2e", 0, 0.5, 0.5], ["Rh", "1a", 0, 0, 0], ["Au", "1c", 0.5, 0.5, 0]], "relaxed_in": "r²SCAN", "starting_structure": "a calculated one from the Alexandria database"}, "values": {"unscreened_plasma_energy_of_free_electrons_eV": 4.47, "least_unscreened_plasma_energy_over_polarisations_eV": 4.17, "polarisation_of_plasmon_and_onset": "along c", "lowest_plasmon_eV": 11.81, "interband_onset_eV": null, "reflectance_percent": {"450 nm": 62, "550 nm": 60, "633 nm": 56, "650 nm": 56}, "permittivity_at_633_nm": {"ε1": 6.4, "ε2": 28}, "dip_in_reflectance": {"wavelength_nm": 630, "reflectance_percent": 56}, "interband_ε2": {"0.5 eV": 63, "0.75 eV": 47, "1 eV": 44, "1.25 eV": 39, "1.5 eV": 33, "2 eV": 29, "3 eV": 20, "5 eV": 7.5}, "colour_CIELAB": {"L*": 81, "a*": -1, "b*": -2, "C*": 3}, "sunlight_absorbed_by_an_opaque_piece_percent": 38, "daylight_through_a_10_nm_film_percent": 13, "width_of_hyperbolic_range_eV": 0.0, "absorption_of_a_small_sphere_in_water_um2_per_um3": {"400 to 700 nm": 10, "700 to 1350 nm": 4.1}, "mean_interband_ε2_from_800_to_2500_nm": 44}, "ground_state": {"method": "r²SCAN", "program": "dft", "energy_above_hull_meV_per_atom": 78, "magnetic_order": "antiferromagnetic"}, "notes_on_the_results": {"notes": ["The free electrons' plasma energy is 4.47 eV (4.2 across c and 5.0 along c). The plasmon is given for light polarised along c, where the crystal conducts best. That polarisation's ε₁ first rises through zero at 1.29 eV, but with an ε₂ of 22 that is too damped to count as a plasmon. The lowest zero that is sharp, or has little loss, is the plasmon at 11.81 eV.", "For light polarised along c, the ε₂ of the transitions between bands is already over 1 at 0.3 eV, the lowest energy that is looked at, so no onset is given. A clear window, in which it stays under 1 just above the plasmon, is looked for only where the plasmon lies under 5 eV.", "At 633 nm, depending on the polarisation, it reflects 58% across c and 53% along c, a contrast of 5 points.", "The absorption of a small sphere of it in water has no strong, clear peak between 0.5 and 5 eV, but rises to 67 μm² per μm³ by 5 eV. The sphere's plasmon needs ε₁ near −3.5 and a small ε₂.", "From 1.30 eV to 1.92 eV, ε₁ is negative for one polarisation and positive for another, and that is the widest of several such stretches. But to count as hyperbolic it has to be larger in size than ε₂ in both, and no such range is 0.05 eV wide. Within that stretch it comes nearest at 1.69 eV, where ε is 3.0 + 30i across c and −2.4 + 25i along c."]}, "run_times": {"this_property": ["r²SCAN single point with independent-particle optics (4 atoms, 4,050 k-points, 2,025-point k-mesh for the optics, 66 bands, k·p interpolation between the k-points, spin-polarised): 29 s on 16 vCPUs (AMD EPYC)."]}}